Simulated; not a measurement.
{"formula": "GaGeAsSe", "space_group": "P3m1", "property": "refractive index and optical absorption", "method": {"name": "r²SCAN+rVV10 by independent particles, moved to HSE06's gap, without excitons, local fields, phonons or spin–orbit coupling", "program": "dft", "known_error": "In our tests on 54 crystals with direct gaps over 1.2 eV, it missed the refractive index measured below the gap by 3% on average, while Abbe numbers were about a quarter too high, and absorption near the edge was often only half the measured."}, "notes": ["Local fields would lower the index and the absorption most for light polarised perpendicular to its layers. In our tests on four layered semiconductors, that index less the one within the layers was 0.2 to 0.6 too high, so a large birefringence may be half the real one, and a small one many times too small or of the wrong sign.", "The onsets share the error of HSE06's gap. In our tests on 150 semiconductors to which it gave 1 to 4 eV, HSE06 missed the measured gap by 0.3 eV on average, and was up to about 1 eV too narrow in ionic ones."], "caution": "Some of these results are doubtful; see the notes after them.", "structure": {"cell": {"a": 3.777, "c": 7.911}, "sites": [["Ga", "1a", 0, 0, 0], ["Ge", "1a", 0, 0, 0.3064], ["As", "1b", "1/3", "2/3", 0.4479], ["Se", "1c", "2/3", "1/3", 0.857]], "relaxed_in": "r²SCAN+rVV10", "starting_structure": "a calculated one from the Alexandria database"}, "values": {"refractive_index_at_long_wavelengths": 3.07, "electronic_permittivity": 9.41, "refractive_index_at_589_nm": 3.52, "refractive_index_at_589_nm_by_polarisation": {"across c": 3.57, "along c": 3.42}, "birefringence_at_long_wavelengths": 0.099, "birefringence_at_589_nm": 0.145, "abbe_number": null, "onset_of_direct_absorption_at_1_per_μm_eV": 1.44, "onset_above_band_gap_eV": 0.29, "onset_of_direct_absorption_at_10_per_μm_eV": 2.44, "direct_absorption_at_589_nm_per_μm": 2.1, "efficiency_of_an_ideal_solar_cell_0.5_μm_thick_by_direct_absorption_percent": 24.4}, "ground_state": {"method": "r²SCAN+rVV10", "program": "dft", "energy_above_hull_meV_per_atom": 29, "magnetic_order": "none"}, "notes_on_the_results": {"notes": ["Every transition is moved up by 0.34 eV, which makes the least direct gap 1.15 eV, as in HSE06. That is also its band gap, to within 0.02 eV.", "The transition across r²SCAN+rVV10's least direct gap, at A, is allowed: its Kane energy 2|p|²/m is 2.40 eV, as a mean over polarisations (0.00 across c and 7.2 along c).", "Some polarisation reaches 1 per μm at 1.18 eV, and at 2.13 eV all of them do, a spread of 0.95 eV. By axis, it is first reached at 2.13 eV across c and 1.18 eV along c.", "Up to 8 eV, the mean ε₂, smoothed, has a peak of 16 at 5.1 eV.", "Light of 589 nm lies above the direct gap, so the index there is the real part of a complex one, which we haven't tested and which can change fast with the wavelength. The mean index rises by 0.4001 from 656 to 486 nm, for an Abbe number of 6.3, which doesn't count, since the crystal absorbs at or near those wavelengths.", "Sunlight (AM1.5G) offers 42.7 mA/cm² above the band gap of 1.15 eV, of which a film 500 nm thick on a mirror, with no reflection at its front, absorbs 31.5. With only the radiative loss of a perfect absorber with that gap, a film's efficiency would be 24.4%.", "The remaining notes are on the crystal's structure and ground state.", "At its size, the gap in r²SCAN+rVV10 is typically 20 to 40% too narrow, by our tests, and can be under half the real one."]}, "run_times": {"this_property": ["HSE06 single point with band energies (4 atoms, 196 k-points, bands at 2 k-points): 24 s on 16 vCPUs (AMD EPYC).", "r²SCAN+rVV10 single point with independent-particle optics, 2 runs (4 atoms, 450 k-points): 21 s (1 k-point for the optics, 7 empty bands) and 1.9 min (19 empty bands) on 4 vCPUs (AMD EPYC).", "Together these used 15 vCPU-minutes."]}}